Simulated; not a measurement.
{"material": "amorphous SiO₂/largely crystalline HfO₂ with an oxide layer of 75% Sr and 25% Al", "family": "dipole layers between amorphous silica and largely crystalline hafnia", "design": {"dopant": "Al", "codopant": "Sr", "share": 75}, "added_cations_1e14_per_cm2": {"Al": 1.81, "Sr": 5.44}, "method": "Learned potentials made this structure. NEP89 quenched the two films, and PET-MAD relaxed them, and then, with every mass set to 25 u, melted the middle of the stack at 5000 K, held it at 3200 K for 4.5 ps, cooled it to 1400 K in 9 ps and then to 100 K, and relaxed it. r²SCAN at 500 eV (PAW, Γ point, dipole correction) then relaxed it for up to 12 steps, towards 0.12 eV/Å. Atoms tagged 0 stayed where the potentials put them, and those tagged 2 moved as one body. The undoped stacks' and crystalline oxides' values were calculated beforehand in the DFT code, with the same PAW files. A threshold shift is the vacuum step of a blank, which is the same stack with a layer of HfO₂, less this stack's.", "check_against_measurements": "This method missed its check: for six elements, differences between mean shifts were 0.32 V off, where 0.25 was allowed and predicting no change gives 0.44. That supports a large change's direction, and not its size. The other quantities are unchecked. Measured with Al alone, in other stacks: +40 mV for each 10¹⁴/cm² (Suarez-Segovia et al., IEEE Electron Device Letters), and +0.12 V for 0.56 nm of its oxide (Zheng et al., IEEE Transactions on Electron Devices, 2022). Measured with Sr alone, in other stacks: the most negative of five caps of unknown dose (Kirsch et al., Applied Physics Letters, 2008), whose shifts were 0.25 to 0.6 V in size (Sivasubramani et al., VLSI Symposium 2007).", "limits": "There is no silicon channel, gate metal or fixed charge, and the layer was put at the interface by hand. The potentials have no explicit long-range electrostatics. PET-MAD's energies favour large dipoles more than r²SCAN's do, so it probably exaggerates differences between layers. The slab's free faces can set its gap. The melt's height is fixed by an assumed volume for each oxide, which the added thickness mostly repeats.", "note": "This is one small glass. Its step scatters from glass to glass by 0.6 to 1.2 V, depending on the layer, so only the mean of many is a prediction. A state's shares are as the DFT code divides it among the atoms, and another division would give other shares.", "zero_of_the_shifts": "The blank only adds HfO₂ to HfO₂, which should shift nothing, yet its vacuum step lies 0.26 ± 0.05 V from that of the stack with no layer, for an unknown cause. So the zero of these shifts is unsure by about that much, and those from the blank were mostly more negative than the measured ones.", "threshold_shift_of_all_cells_V": {"mean": -0.864, "standard_error": 0.083, "cells": 128, "mean_from_the_stack_with_no_layer": -0.599}, "r2SCAN": {"vacuum_step_hafnia_less_silica_eV": -0.867, "slab_gap_eV": 4.208, "highest_filled_state_shares": {"O": 0.95, "Si": 0.0, "Hf": 0.04, "Al": 0.0, "Sr": 0.0}, "lowest_empty_state_shares": {"O": 0.39, "Si": 0.0, "Hf": 0.61, "Al": 0.0, "Sr": 0.0}, "threshold_shift_V": -1.028, "largest_force_left_eV_per_angstrom": 0.114, "dopants": {"Al": {"effective_coordination_number": 3.92, "oxygen_bond_angstrom": 1.78, "share_of_its_oxygens_on_Si": 0.29, "share_of_its_oxygens_on_Hf": 0.57}, "Sr": {"effective_coordination_number": 5.4, "oxygen_bond_angstrom": 2.556, "share_of_its_oxygens_on_Si": 0.57, "share_of_its_oxygens_on_Hf": 0.53}}, "Si_O_Si_bridges": 41, "oxygens_on_one_Si": 15, "O_O_bonds": 0}, "structure_from_the_learned_potentials": {"cell_angstrom": [10.5, 10.5, 29.0], "elements": "O O O O Si Si O Si Si Si Si O O Si O O O O Si O O O Si O O O Si Si O Si Si Si Si O O O O Si O O O Si O Si O O O O Si O O O O O O Si Si O Si O O O O O Si O O O O Si O O Hf O O O O O O O O O O O O O O Hf O Hf O Hf O O Hf O O O O O Hf Hf O Hf O O O O O Hf O Hf Hf Hf O Hf O Hf O Hf O O O O O O Hf Hf Hf O Hf O O O Hf Hf Hf O O O O Hf Hf O O Al Sr Sr Al O Sr Sr O Sr O O Sr O O O O", "tags": "11100110101111110100100100100100010101110111101110000011010011101010010111211112112221122211221212112121222222211222121212121112221211212112111211111111111111111", "positions_angstrom": [[6.061, 1.636, 14.535], [4.098, 6.921, 15.282], [6.849, 4.104, 14.548], [1.158, 9.436, 7.301], [10.282, 9.322, 8.108], [7.788, 6.794, 11.929], [1.61, 1.008, 12.561], [3.871, 9.848, 6.616], [7.294, 2.542, 14.165], [7.702, 5.45, 6.567], [4.182, 0.015, 9.49], [3.211, 9.933, 10.68], [1.516, 5.358, 11.293], [6.915, 2.792, 19.001], [8.474, 9.814, 14.558], [8.116, 5.741, 13.12], [6.388, 6.367, 6.368], [1.61, 2.911, 10.504], [8.786, 3.986, 8.96], [4.925, 8.612, 6.446], [10.294, 4.462, 9.315], [4.45, 1.598, 8.937], [5.206, 7.167, 7.129], [9.643, 9.36, 12.32], [5.641, 7.363, 8.694], [8.546, 9.056, 5.528], [2.929, 8.455, 11.365], [4.771, 2.083, 7.424], [7.656, 3.997, 5.833], [1.295, 4.466, 9.982], [1.164, 9.407, 5.69], [3.706, 4.853, 8.024], [9.131, 0.048, 5.931], [4.741, 5.068, 9.381], [3.899, 6.18, 7.088], [8.078, 3.737, 10.381], [9.299, 10.493, 7.56], [8.372, 2.339, 11.193], [7.519, 1.323, 10.266], [0.474, 3.602, 17.58], [9.624, 7.906, 7.647], [10.246, 8.447, 11.091], [3.399, 8.533, 12.898], [8.14, 9.432, 13.067], [5.681, 9.983, 9.919], [0.422, 7.996, 5.282], [5.124, 1.4, 11.542], [6.454, 6.297, 11.029], [5.18, 6.579, 9.998], [3.931, 3.467, 7.192], [6.352, 2.299, 7.292], [4.395, 0.877, 6.381], [0.125, 0.099, 5.224], [2.744, 9.601, 5.431], [9.138, 7.191, 11.061], [0.892, 2.245, 11.856], [9.46, 7.758, 6.012], [1.323, 8.121, 11.323], [7.792, 2.586, 6.638], [8.871, 6.288, 5.791], [7.587, 2.689, 12.561], [3.897, 7.311, 10.656], [7.321, 8.064, 12.784], [8.246, 1.367, 5.648], [6.338, 0.505, 11.018], [8.867, 2.793, 7.849], [9.865, 1.831, 11.337], [2.251, 5.004, 8.723], [7.91, 5.144, 8.173], [7.794, 5.458, 14.718], [3.472, 9.816, 8.204], [10.267, 9.306, 9.714], [2.269, 2.768, 16.774], [8.944, 7.509, 17.912], [1.477, 9.514, 23.773], [3.756, 4.44, 13.104], [6.87, 6.486, 15.614], [6.278, 4.486, 18.975], [3.522, 5.961, 19.989], [6.72, 6.016, 23.776], [4.034, 0.674, 18.386], [1.531, 6.642, 14.252], [1.792, 7.764, 21.956], [9.535, 9.519, 23.723], [9.531, 6.024, 23.731], [8.674, 2.191, 14.958], [0.334, 2.089, 19.79], [5.572, 0.767, 23.344], [4.322, 4.274, 21.763], [8.164, 6.02, 22.254], [3.075, 9.615, 20.205], [4.14, 7.864, 19.406], [4.322, 0.767, 21.758], [7.047, 4.269, 21.96], [7.451, 6.168, 18.375], [7.046, 0.768, 21.96], [1.664, 0.866, 17.499], [4.278, 6.026, 23.721], [2.946, 2.523, 20.125], [7.159, 2.834, 17.348], [5.576, 4.268, 23.348], [5.271, 0.409, 19.868], [7.046, 7.768, 21.962], [4.27, 4.089, 19.591], [1.795, 0.767, 21.956], [9.574, 0.768, 21.77], [9.534, 2.518, 23.725], [6.72, 9.518, 23.776], [1.792, 4.27, 21.95], [2.91, 9.516, 22.24], [4.279, 9.519, 23.713], [1.92, 0.728, 19.459], [1.874, 4.894, 13.29], [0.329, 0.766, 23.351], [9.573, 4.27, 21.771], [5.571, 7.767, 23.348], [0.338, 9.804, 19.432], [0.33, 4.267, 23.352], [3.082, 8.431, 17.84], [0.327, 7.765, 23.354], [0.361, 6.024, 19.501], [1.476, 6.013, 23.774], [8.454, 9.432, 20.161], [1.476, 2.52, 23.767], [8.2, 6.359, 20.154], [5.202, 9.332, 16.119], [9.075, 3.108, 16.748], [2.912, 6.018, 22.243], [8.162, 9.518, 22.252], [4.279, 2.519, 23.712], [10.176, 4.146, 19.598], [6.72, 2.518, 23.772], [8.328, 2.784, 19.974], [7.067, 0.95, 18.955], [8.164, 2.518, 22.25], [9.8, 7.9, 19.664], [2.911, 2.519, 22.238], [9.331, 1.246, 17.515], [3.64, 3.837, 17.696], [9.574, 7.765, 21.77], [8.831, 4.647, 18.17], [3.366, 10.094, 16.72], [9.227, 0.722, 19.467], [4.321, 7.766, 21.76], [2.263, 9.324, 15.187], [5.429, 7.566, 16.198], [0.609, 6.004, 16.608], [0.279, 0.192, 14.462], [2.83, 7.812, 14.431], [5.593, 7.019, 17.912], [4.593, 4.504, 15.405], [5.326, 3.74, 11.504], [0.628, 3.37, 12.99], [7.146, 0.321, 16.4], [5.598, 2.506, 19.983], [3.317, 1.474, 15.648], [3.93, 0.559, 13.456], [5.699, 9.03, 19.691], [7.122, 10.431, 12.306], [9.108, 4.992, 15.527], [2.017, 4.12, 15.346]]}, "structure_after_r2SCAN": {"cell_angstrom": [10.5, 10.5, 29.0], "elements": "O O O O Si Si O Si Si Si Si O O Si O O O O Si O O O Si O O O Si Si O Si Si Si Si O O O O Si O O O Si O Si O O O O Si O O O O O O Si Si O Si O O O O O Si O O O O Si O O Hf O O O O O O O O O O O O O O Hf O Hf O Hf O O Hf O O O O O Hf Hf O Hf O O O O O Hf O Hf Hf Hf O Hf O Hf O Hf O O O O O O Hf Hf Hf O Hf O O O Hf Hf Hf O O O O Hf Hf O O Al Sr Sr Al O Sr Sr O Sr O O Sr O O O O", "tags": "11100110101111110100100100100100010101110111101110000011010011101010010111211112112221122211221212112121222222211222121212121112221211212112111211111111111111111", "positions_angstrom": [[5.962, 1.57, 14.42], [3.954, 6.832, 15.172], [6.746, 4.036, 14.38], [1.158, 9.436, 7.301], [10.282, 9.322, 8.108], [7.767, 6.751, 11.868], [1.518, 0.967, 12.495], [3.871, 9.848, 6.616], [7.201, 2.468, 14.048], [7.702, 5.45, 6.567], [4.168, 0.013, 9.497], [3.178, 9.905, 10.662], [1.492, 5.35, 11.255], [6.766, 2.779, 18.835], [8.418, 9.763, 14.533], [8.089, 5.647, 13.003], [6.388, 6.367, 6.368], [1.596, 2.889, 10.456], [8.786, 3.986, 8.96], [4.925, 8.612, 6.446], [10.28, 4.464, 9.316], [4.45, 1.598, 8.937], [5.206, 7.167, 7.129], [9.615, 9.31, 12.305], [5.641, 7.363, 8.694], [8.546, 9.056, 5.528], [2.883, 8.414, 11.308], [4.771, 2.083, 7.424], [7.656, 3.997, 5.833], [1.287, 4.449, 9.958], [1.164, 9.407, 5.69], [3.706, 4.853, 8.024], [9.131, 0.048, 5.931], [4.744, 5.05, 9.356], [3.899, 6.18, 7.088], [8.028, 3.685, 10.336], [9.299, 10.493, 7.56], [8.327, 2.263, 11.094], [7.477, 1.239, 10.181], [0.353, 3.567, 17.446], [9.624, 7.906, 7.647], [10.212, 8.424, 11.057], [3.34, 8.472, 12.841], [8.114, 9.367, 13.042], [5.652, 9.906, 9.867], [0.422, 7.996, 5.282], [5.082, 1.298, 11.459], [6.416, 6.278, 11.001], [5.156, 6.564, 9.976], [3.931, 3.467, 7.192], [6.352, 2.299, 7.292], [4.395, 0.877, 6.381], [0.125, 0.099, 5.224], [2.744, 9.601, 5.431], [9.099, 7.175, 10.995], [0.823, 2.202, 11.771], [9.46, 7.758, 6.012], [1.284, 8.077, 11.253], [7.792, 2.586, 6.638], [8.871, 6.288, 5.791], [7.524, 2.566, 12.456], [3.851, 7.277, 10.597], [7.319, 7.982, 12.789], [8.246, 1.367, 5.648], [6.321, 0.417, 10.962], [8.867, 2.793, 7.849], [9.828, 1.776, 11.188], [2.251, 5.004, 8.723], [7.91, 5.144, 8.173], [7.691, 5.382, 14.581], [3.472, 9.816, 8.204], [10.237, 9.32, 9.708], [2.153, 2.724, 16.66], [8.843, 7.461, 17.722], [1.314, 9.503, 23.591], [3.668, 4.318, 13.028], [6.739, 6.406, 15.453], [6.145, 4.467, 18.798], [3.391, 5.95, 19.81], [6.557, 6.005, 23.594], [3.915, 0.672, 18.182], [1.405, 6.586, 14.139], [1.629, 7.753, 21.775], [9.372, 9.508, 23.542], [9.368, 6.012, 23.549], [8.579, 2.145, 14.839], [0.179, 2.06, 19.646], [5.409, 0.755, 23.163], [4.159, 4.262, 21.581], [8.001, 6.008, 22.072], [2.929, 9.61, 20.021], [4.012, 7.85, 19.243], [4.159, 0.755, 21.576], [6.885, 4.257, 21.778], [7.332, 6.136, 18.193], [6.884, 0.756, 21.778], [1.514, 0.81, 17.339], [4.115, 6.015, 23.54], [2.798, 2.515, 19.936], [7.033, 2.815, 17.183], [5.413, 4.257, 23.166], [5.11, 0.412, 19.698], [6.883, 7.757, 21.781], [4.14, 4.077, 19.423], [1.632, 0.755, 21.774], [9.411, 0.757, 21.588], [9.371, 2.506, 23.543], [6.558, 9.507, 23.594], [1.63, 4.259, 21.769], [2.747, 9.504, 22.058], [4.116, 9.508, 23.531], [1.744, 0.703, 19.299], [1.796, 4.816, 13.234], [0.166, 0.755, 23.169], [9.41, 4.259, 21.589], [5.409, 7.756, 23.167], [0.182, 9.781, 19.27], [0.167, 4.256, 23.17], [2.931, 8.394, 17.686], [0.164, 7.754, 23.173], [0.214, 6.005, 19.357], [1.313, 6.002, 23.592], [8.296, 9.406, 19.972], [1.314, 2.509, 23.586], [8.029, 6.366, 19.972], [5.058, 9.271, 15.933], [8.962, 3.074, 16.623], [2.75, 6.006, 22.061], [7.999, 9.507, 22.07], [4.116, 2.507, 23.53], [10.04, 4.12, 19.457], [6.558, 2.506, 23.59], [8.18, 2.769, 19.806], [6.916, 0.942, 18.796], [8.001, 2.506, 22.069], [9.654, 7.887, 19.492], [2.748, 2.508, 22.056], [9.2, 1.197, 17.363], [3.547, 3.801, 17.529], [9.412, 7.754, 21.588], [8.709, 4.617, 18.03], [3.243, 10.045, 16.57], [9.065, 0.702, 19.311], [4.158, 7.755, 21.578], [2.112, 9.258, 15.068], [5.298, 7.504, 16.034], [0.468, 6.0, 16.498], [0.198, 0.231, 14.475], [2.699, 7.749, 14.335], [5.473, 7.007, 17.752], [4.518, 4.413, 15.305], [5.263, 3.655, 11.445], [0.506, 3.332, 12.883], [7.003, 0.274, 16.291], [5.458, 2.5, 19.829], [3.153, 1.43, 15.493], [3.818, 0.502, 13.344], [5.55, 9.039, 19.532], [7.099, 10.335, 12.243], [8.99, 4.931, 15.412], [1.894, 4.063, 15.238]]}, "run_times": ["melt and quench of 2 cells with the learned potential PET-MAD, 64 runs (161 atoms): 2,512 to 5,317 s each on 4 vCPUs (AMD EPYC, Intel Xeon).", "r²SCAN relaxation, 128 runs (161 atoms): 124 to 1,238 s each on 16 vCPUs (AMD EPYC, Intel Xeon).", "HSE06 single point, 4 runs (161 atoms): 548 to 778 s each on 16 vCPUs (AMD EPYC, Intel Xeon)."]}